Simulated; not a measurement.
{"formula": "HoCoO3", "space_group": "Pnma", "property": "each d shell's own U and V, and the gap and moments with them", "method": {"name": "linear response for U and V, starting from the crystal as relaxed in r²SCAN+U (U = 2.3 eV on Co)", "program": "dft", "settings": {"element": "Co"}, "run_in": "PBEsol+U+V", "as_run": ["The DFT code calculated U and V by linear response in PBEsol, without spin and with no atom moved, and repeated that until they were self-consistent."], "by_quantity": ["band gap: PBEsol with its own U and V"], "in_general": "U, the repulsion within a d shell, and V, that with the ligands' p shells, come from their occupations' response to shifted levels, self-consistently in PBEsol, on the ground state's structure and magnetic order. A U belongs to its functional and orbitals, here the 2+ ions'. Gaps missed measured ones by 0.7 eV on average. A 3d oxide's valence top can be falsely O p, as in LiCoO₂. The DFT code calculates the states, their responses and each U and V. Our own scripts take means, gaps and orbitals' shares from its outputs, and the middle of any V that it gives only as a range.", "caveats": ["U and V are calculated, but the orbitals on which they act were chosen here partly for giving gaps nearer to some measured ones, perhaps including this crystal's.", "Our PAW files hold the 4f electrons of Ho in the core, as those of a trivalent ion, so its 4f moments and levels are left out unless a method treats that shell by name."]}, "notes": ["The DFT code calculated U and V by linear response in PBEsol, without spin and with no atom moved, and repeated that until they were self-consistent."], "structure": {"cell": {"a": 5.403, "b": 7.334, "c": 5.105}, "sites": [["Ho", "4c", 0.0714, 0.25, 0.4805], ["Co", "4a", 0, 0, 0], ["O", "4c", 0.4725, 0.25, 0.6], ["O", "8d", 0.1991, 0.5503, 0.6935]], "relaxed_in": "r²SCAN+U (U = 2.3 eV on Co)", "starting_structure": "a measured one from the Crystallography Open Database"}, "values": {"mean_U_by_linear_response_in_eV": 8.46, "mean_V_to_the_ligands_by_linear_response_in_eV": 0.97, "band_gap_by_PBEsol+U+V_in_eV": 2.52, "largest_moment_of_an_atom_by_PBEsol+U+V_in_μB": 0, "d_share_of_the_valence-band_top_by_PBEsol+U+V_in_%": 6}, "notes_on_the_results": {"notes": ["U: Co 8.46 eV. V: Co–O 1.00 eV at 1.91 Å and 0.93 to 0.98 eV at 1.94 Å.", "Raising the d levels of one Co atom drives electrons out of its shell at 0.246 per eV with the potential held, and at 0.0836 once the other electrons have responded. U is roughly the difference of those two rates' reciprocals.", "Occupations of the natural d orbitals, out of 1: Co, 7.20 electrons, 0.99 × 3, 0.32, 0.31 of each spin.", "Band gap: U and V give 2.52 eV, the same U alone gives 2.23 eV, and plain PBEsol gives 0.31 eV.", "Within 0.3 eV of the k-mesh's band edges, the valence band is 89% O p and 6% Co d, and the conduction band 81% Co d and 12% O p. Here d is counted on the 2+ ions' orbitals. So large a U sinks the filled d levels too far: the top came out mostly O p even in oxides whose real top is a 3d shell's, such as LiCoO₂, so this can't show whether the real top is d or p."]}, "run_times": {"this_calculation": ["PBEsol+U+V self-consistent Hubbard parameters by DFPT with ground states and bands (20 atoms, 12 k-points, 4-point q-mesh): 2.9 min on 16 vCPUs (AMD EPYC)."]}}